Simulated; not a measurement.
{"formula": "LaMg2ZnP3", "space_group": "P6_3/mmc", "property": "surface energy and band edges", "of": {"face": "(1 0 -1 1)", "terminations": ["P (out of ZnP), with Mg at 1.35 Å, La at 1.47 Å and P at 1.76 Å beneath it as cut", "Mg, with P at 0.41 Å, Mg at 0.83 Å, P at 1.00 Å, Zn (out of ZnP) at 1.59 Å and La at 1.88 Å beneath it as cut"]}, "method": {"name": "r²SCAN on a slab", "program": "dft"}, "notes": ["The cut isn't flat, but goes round some atoms.", "The cut breaks 5.5 Mg–P (2.61 Å), 4.4 La–P (2.99 Å) and 2.2 Zn–P (2.38 Å) bonds per nm², for the two new faces together.", "The slab's two sides differ, so its energy and stress are their means, and any pair of numbers is in the order of the terminations.", "The slab is bare and stoichiometric. A learned potential (PET-OMat) chose its cut."], "caution": "Some of these results are doubtful; see the notes after them.", "structure": {"cell": {"a": 4.13, "c": 21.55}, "sites": [["La", "2a", 0, 0, 0], ["Mg", "4f", "1/3", "2/3", 0.6328], ["Zn", "2c", "1/3", "2/3", 0.25], ["P", "2d", "1/3", "2/3", 0.75], ["P", "4f", "1/3", "2/3", 0.0834]], "relaxed_in": "r²SCAN", "starting_structure": "a calculated one, made by putting other elements into a structure from the Materials Project or the Crystallography Open Database and relaxing it with the learned potential PET-OMat", "slab": {"atoms": 70, "thickness_A": 17.6, "surface_cell": {"a": 4.13, "b": 21.94, "gamma": 84.6}}}, "values": {"mean_surface_energy_J_per_m2": null, "ionisation_energy_eV": null, "electron_affinity_eV": null}, "ground_state": {"method": "r²SCAN", "program": "dft", "energy_above_hull_meV_per_atom": 0, "magnetic_order": "none"}, "notes_on_the_results": {"notes": ["As cut, the slab has an electric field inside, from a polar cut or from charge that passes between its sides, and it wasn't relaxed. Another termination of this face needn't have one. Such a field tilts a slab's levels, and makes its energy depend on its thickness. So its figures are unreliable, and none is given as a value.", "The remaining notes are on the crystal's structure and ground state.", "At its size, the gap in r²SCAN is typically 20 to 40% too narrow, by our tests, and can be under half the real one."], "on_the_method": {"known_error": "None applies, since it gives no value."}}, "run_times": {"this_property": ["The learned potential PET-OMat, first guess at the structure, which DFT may not use (14 atoms): 9 s on 4 vCPUs (Intel Xeon).", "The learned potential PET-OMat, screening and relaxations of candidate slabs, 4 runs (at most 128 atoms): from 35 s (1 face) to 5.5 min (14 faces) on 16 vCPUs (AMD EPYC), summing to 8.9 min.", "r²SCAN relaxation in a fixed cell, 6 runs (cell with vacuum): from 36 s (42 atoms, 12 k-points, 8 steps) to 80 s (70 atoms, 6 k-points, 6 steps) on 16 vCPUs (Intel Xeon), summing to 5.6 min.", "r²SCAN single point, 16 runs: from 13 s (14 atoms, 784 k-points) to 7.5 min (70 atoms, 42 k-points, cell with vacuum) on 16 vCPUs, summing to 23 min.", "r²SCAN single point, 6 runs: from 11 s (14 atoms, 98 k-points) to 42 s (14 atoms, 140 k-points) on 4 vCPUs (Intel Xeon), summing to 3.1 min.", "r²SCAN single point with band energies, 3 runs (cell with vacuum): from 99 s to 2.5 min (both of those: 70 atoms, 14 k-points, bands at 15 k-points) on 16 vCPUs (Intel Xeon), summing to 6.3 min.", "r²SCAN single point with band energies (14 atoms, 98 k-points, bands at 1 k-point): 11 s on 4 vCPUs (Intel Xeon).", "HSE06 single point with band energies (14 atoms, 98 k-points, bands at 2 k-points): 49 s on 16 vCPUs (Intel Xeon).", "HSE06 single point, 3 runs (cell with vacuum): from 95 s (28 atoms, 12 k-points) to 2.4 min (42 atoms, 4 k-points) on 16 vCPUs (Intel Xeon), summing to 6.0 min.", "Together these used 14 vCPU-hours.", "These runs were for 6 cuts of its faces together."]}}